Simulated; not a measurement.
{"formula": "PdAgAu2", "space_group": "P4/mmm", "property": "plasma frequency and Fermi velocity", "method": {"name": "r²SCAN", "program": "The DFT code and BoltzTraP2 26.3.1", "known_error": "In our tests on 28 metals, its plasma frequencies missed the measured ones by 13% in the median and were mostly too high, most of all in the magnets Fe and FeSn, at 1.7 and 2.6 times the measured."}, "notes": ["BoltzTraP2 interpolated the bands from 693 irreducible k-points. The sums over the Fermi surface are at 300 K, without spin–orbit coupling. The plasma frequency is Drude's, unscreened. All electrons are taken to have one mean free path λ, which isn't calculated. Correlations that make electrons heavier are left out."], "caution": "The crystal's structure or ground state is in some doubt; see the notes after the results.", "values": {"plasma_frequency_eV": 7.1, "rms_fermi_velocity_1e5_m_per_s": 11.2, "resistivity_times_mean_free_path_1e-16_ohm_m2": 11.1, "lowest_plasma_frequency_eV": 6.61, "highest_plasma_frequency_eV": 7.34, "resistivity_times_mean_free_path_along_best_axis_1e-16_ohm_m2": 10.7, "resistivity_times_mean_free_path_along_worst_axis_1e-16_ohm_m2": 12.2}, "structure": {"cell": {"a": 4.058, "c": 4.064}, "sites": [["Pd", "1a", 0, 0, 0], ["Ag", "1c", 0.5, 0.5, 0], ["Au", "2e", 0, 0.5, 0.5]], "relaxed_in": "r²SCAN", "starting_structure": "a calculated one from the Alexandria database"}, "ground_state": {"method": "r²SCAN", "program": "dft", "energy_above_hull_meV_per_atom": 0, "magnetic_order": "none"}, "notes_on_the_results": {"notes": ["The plasma frequency is 7.34 eV in the ab plane and 6.61 along c, with a root mean square of 7.10. On their own k-mesh, these sums have 0.26 states per eV and atom at the Fermi level.", "The resistivity times λ is 10.7 × 10⁻¹⁶ Ω m² in the ab plane and 12.2 along c, with a harmonic mean of 11.1.", "The remaining notes are on the crystal's structure and ground state.", "Learned potentials relaxed some other structures of this formula and put them higher, and DFT didn't calculate them, so one may still be lower."]}, "run_times": {"this_property": ["r²SCAN single point with band energies, 5 runs (4 atoms, 640 k-points): from 8 s (bands at 270 k-points) to 15 s (bands at 320 k-points) on 4 vCPUs (AMD EPYC), summing to 60 s.", "BoltzTraP2, band interpolation and Boltzmann transport, 3 runs (4 atoms, 5 bands): from 14 s (270 irreducible k-points) to 16 s (115 irreducible k-points) on 4 vCPUs (AMD EPYC), summing to 44 s.", "Together these used 6.9 vCPU-minutes."]}}